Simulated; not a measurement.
{"formula": "NiRu3P4", "space_group": "Pm", "property": "electric field gradients and quadrupole couplings", "method": {"name": "r²SCAN", "program": "our DFT code", "known_error": "In our tests on 74 crystals, 83 quadrupole couplings of various elements lay typically 10% from the measured ones, and within 25% four times in five, though small ones can be far off."}, "notes": ["The gradients are for atoms at rest. Vzz is the tensor's principal value of largest size. A coupling is the size of eQVzz/h, for the isotope's tabulated quadrupole moment Q (Stone, IAEA, INDC(NDS)-0833, 2021). A site's number counts its element's sites in the structure's order.", "The gradient at Ni is less sure than the known error says. In our repeats of gradients over 0.3 × 10²¹ V/m² that passed our other checks, our DFT code's and VASP's sizes differed by over a quarter at 17 of 48 sites of Ni and 12 of 44 of Ir, against 4% of all others."], "caution": "Some of these results are doubtful; see the notes after them.", "structure": {"cell": {"a": 5.313, "b": 3.404, "c": 5.878, "beta": 90.47}, "sites": [["Ni", "1a", 0, 0, 0], ["Ru", "1a", 0.4992, 0, 0.9211], ["Ru", "1b", 0.4846, 0.5, 0.5158], ["Ru", "1b", 0.9851, 0.5, 0.4068], ["P", "1a", 0.2985, 0, 0.2887], ["P", "1a", 0.7941, 0, 0.627], ["P", "1b", 0.1796, 0.5, 0.7933], ["P", "1b", 0.673, 0.5, 0.1354]], "relaxed_in": "r²SCAN", "starting_structure": "a guess, made by putting other elements into another crystal's structure, and relaxing or resizing it with learned potentials"}, "values": {"sites": {"Ni": {"Vzz_1e21_V_per_m2": 2.25, "asymmetry": 0.66, "Vzz_axis": "along b", "isotope": "61Ni", "quadrupole_coupling_size_MHz": 8.82, "highest_NQR_line_MHz": 4.72}, "Ru1": {"Vzz_1e21_V_per_m2": -7.1, "asymmetry": 0.52, "isotope": "101Ru", "quadrupole_coupling_size_MHz": 79.0, "highest_NQR_line_MHz": 22.6}, "Ru2": {"Vzz_1e21_V_per_m2": -3.34, "asymmetry": 0.79, "isotope": "101Ru", "quadrupole_coupling_size_MHz": 37.1, "highest_NQR_line_MHz": 10.2}, "Ru3": {"Vzz_1e21_V_per_m2": 3.01, "asymmetry": 0.64, "isotope": "101Ru", "quadrupole_coupling_size_MHz": 33.5, "highest_NQR_line_MHz": 9.4}, "P1": {"Vzz_1e21_V_per_m2": 3.6, "asymmetry": 0.84}, "P2": {"Vzz_1e21_V_per_m2": 5.82, "asymmetry": 0.61}, "P3": {"Vzz_1e21_V_per_m2": -4.8, "asymmetry": 0.49}, "P4": {"Vzz_1e21_V_per_m2": 6.71, "asymmetry": 0.95}}}, "ground_state": {"method": "r²SCAN", "program": "our DFT code", "energy_above_hull_meV_per_atom": 50, "magnetic_order": "none"}, "notes_on_the_results": {"notes": ["By Löwdin's projections, Ni's d orbitals hold 8.82 electrons, and dxy + dx²−y² − (dxz + dyz)/2 − dz² is 0.00, with z along the axis of Vzz. These counts move charge from anions to cations, so they compare only between sites with like neighbours, and to about 0.03 electron. A positive imbalance makes Vzz more positive, but uneven p orbitals, which aren't counted, often outweigh it.", "At Ru1, Ru2, Ru3, P1, P2, P3 and P4, a coarser mesh of k-points may change the gradient by up to a quarter, or by 0.04 × 10²¹ V/m² where it is small.", "Where the asymmetry is near 1, Vzz's sign and axis say little."]}, "run_times": {"this_property": ["Our DFT code, r²SCAN single point with electric field gradients, 2 runs (8 atoms): 35 s (1,680 k-points) and 56 s (3,584 k-points) on 16 vCPUs (AMD EPYC).", "Our DFT code, r²SCAN single point (8 atoms, 840 k-points): 23 s on 16 vCPUs (AMD EPYC).", "Together these used 30 vCPU-minutes."]}}